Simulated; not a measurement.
{"series": "Mo on C's site in different crystals, at a charge of 0, as a scatterer of heat", "what_changes": "the host, in order of its own conductivity", "about": "These values are gathered from the members' own records, and the series may have further members that aren't given here. A pair of members is compared in the methods that have both. The methods disagree on it if two put it in opposite orders, each by more than any stated margin, and it's otherwise too close to tell if one is within that margin. Signs are counted likewise. A percentage is null where the mean size is within the margin. Agreement between methods doesn't show that they're right.", "quantities": [{"quantity": "the thermal resistivity that 1e20 defects per cm³ add at 300 K, in m K/kW", "methods_and_checks": ["Each value is from VASP's force constants in that method, our T-matrix for one defect, and phono3py's Boltzmann equation, with our own sum over the three lowest branches. HSE06 and PBEsol take part of their force constants from r²SCAN, so the three aren't independent. Scattering by free carriers is left out, and for dopants that give them the measured added resistivity is typically four times r²SCAN's. For other impurities r²SCAN's is typically off by a factor of 1.6, either way. Both missed our pass mark of 1.5. Defects nearly always lower the conductivity, so the tally of signs says little here."], "members": [{"member": "4H-SiC", "note": "It's at 2b (0.3333, 0.6667, 0.4381). In r²SCAN the guest has moved 1.1 Å off the site of the C that it replaces, so it isn't a plain substitution, and is more like an interstitial beside a vacancy.", "r²SCAN": 5.56, "HSE06": 5.29, "PBEsol": 5.91}, {"member": "diamond", "r²SCAN": 1.75, "HSE06": 1.62, "PBEsol": 1.75}], "agreement": {"all methods": {"on_each_member's_sign": {"agree": 2, "disagree": 0}, "on_each_pair's_order": {"agree": 1, "disagree": 0}}, "HSE06 against r²SCAN": {"on_each_member's_sign": {"agree": 2, "disagree": 0}, "on_each_pair's_order": {"agree": 1, "disagree": 0}, "mean_difference": -0.2, "mean_absolute_difference_as_percent_of_the_mean_size": 5.5, "mean_absolute_difference_in_changes_between_members_as_percent_of_their_mean_size": 3.7}, "PBEsol against r²SCAN": {"on_each_member's_sign": {"agree": 2, "disagree": 0}, "on_each_pair's_order": {"agree": 1, "disagree": 0}, "mean_difference": 0.175, "mean_absolute_difference_as_percent_of_the_mean_size": 4.8, "mean_absolute_difference_in_changes_between_members_as_percent_of_their_mean_size": 9.2}}}, {"quantity": "the fall in the conductivity, as a mean over directions, at 300 K with 1e20 defects per cm³, in per cent", "methods_and_checks": ["Each value is from VASP's force constants in that method, our T-matrix for one defect, and phono3py's Boltzmann equation, with our own sum over the three lowest branches. HSE06 and PBEsol take part of their force constants from r²SCAN, so the three aren't independent. Scattering by free carriers is left out, and for dopants that give them the measured added resistivity is typically four times r²SCAN's. For other impurities r²SCAN's is typically off by a factor of 1.6, either way. Both missed our pass mark of 1.5. Defects nearly always lower the conductivity, so the tally of signs says little here."], "members": [{"member": "4H-SiC", "note": "It's at 2b (0.3333, 0.6667, 0.4381). In r²SCAN the guest has moved 1.1 Å off the site of the C that it replaces, so it isn't a plain substitution, and is more like an interstitial beside a vacancy.", "r²SCAN": 69.6, "HSE06": 70.6, "PBEsol": 71.0}, {"member": "diamond", "r²SCAN": 79.7, "HSE06": 80.3, "PBEsol": 79.5}], "agreement": {"margin": 1.0, "all methods": {"on_each_member's_sign": {"agree": 2, "disagree": 0}, "on_each_pair's_order": {"agree": 1, "disagree": 0}}, "HSE06 against r²SCAN": {"on_each_member's_sign": {"agree": 2, "disagree": 0}, "on_each_pair's_order": {"agree": 1, "disagree": 0}, "mean_difference": 0.8, "mean_absolute_difference_as_percent_of_the_mean_size": 1.1, "mean_absolute_difference_in_changes_between_members_as_percent_of_their_mean_size": 4.0}, "PBEsol against r²SCAN": {"on_each_member's_sign": {"agree": 2, "disagree": 0}, "on_each_pair's_order": {"agree": 1, "disagree": 0}, "mean_difference": 0.6, "mean_absolute_difference_as_percent_of_the_mean_size": 1.1, "mean_absolute_difference_in_changes_between_members_as_percent_of_their_mean_size": 15.8}}}, {"quantity": "the guest's mean stiffness against being moved alone, as a change in per cent from that of the atom that it replaces", "methods_and_checks": ["Each value is from VASP's force constants in that method, our T-matrix for one defect, and phono3py's Boltzmann equation, with our own sum over the three lowest branches. HSE06 and PBEsol take part of their force constants from r²SCAN, so the three aren't independent. Scattering by free carriers is left out, and for dopants that give them the measured added resistivity is typically four times r²SCAN's. For other impurities r²SCAN's is typically off by a factor of 1.6, either way. Both missed our pass mark of 1.5."], "members": [{"member": "4H-SiC", "note": "It's at 2b (0.3333, 0.6667, 0.4381). In r²SCAN the guest has moved 1.1 Å off the site of the C that it replaces, so it isn't a plain substitution, and is more like an interstitial beside a vacancy.", "r²SCAN": 23.0, "HSE06": 23.0, "PBEsol": 21.0}, {"member": "diamond", "r²SCAN": -9.0, "HSE06": -15.0, "PBEsol": -12.0}], "agreement": {"margin": 2.0, "all methods": {"on_each_member's_sign": {"agree": 2, "disagree": 0}, "on_each_pair's_order": {"agree": 1, "disagree": 0}}, "HSE06 against r²SCAN": {"on_each_member's_sign": {"agree": 2, "disagree": 0}, "on_each_pair's_order": {"agree": 1, "disagree": 0}, "mean_difference": -3.0, "mean_absolute_difference_as_percent_of_the_mean_size": 18.8, "mean_absolute_difference_in_changes_between_members_as_percent_of_their_mean_size": 18.8}, "PBEsol against r²SCAN": {"on_each_member's_sign": {"agree": 2, "disagree": 0}, "on_each_pair's_order": {"agree": 1, "disagree": 0}, "mean_difference": -2.5, "mean_absolute_difference_as_percent_of_the_mean_size": 15.6, "mean_absolute_difference_in_changes_between_members_as_percent_of_their_mean_size": 3.1}}}]}